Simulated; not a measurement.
{"step": "TiCpCl2* → TiCl2* + (Cp)*", "abbreviations": {"Cp": "cyclopentadienyl, C5H5"}, "face": "TiSi(210)", "about": "Part of a network of reactions for the thermal atomic layer deposition of TiSi on itself. The slab was cut from the crystal at rev-vdW-DF2's lattice (a = 6.520, b = 3.632, c = 4.994 Å), and is 8.2 Å thick, with its lowest 56% of atoms held and Si outermost. In rev-vdW-DF2 it had the lowest surface energy of 38 endings of 9 low-index faces that aren't polar, each in its smallest cell, at chemical potentials midway between those of the film's equilibria with its two neighbouring solids. In rev-vdW-DF2's tests of this slab with Cl, CO and an adatom, a finer k-mesh than the energies' moved an energy of adsorption by up to 0.005 eV (0.3%), a wider cell (where the site was the same) by 0.006 eV (0.4%), and more held layers by 0.03 eV (1.6%), where the percentages are of those energies' mean size.", "method": "Plane-wave PAW DFT in our DFT code. rev-vdW-DF2 made the structures and vibrations, from starts that learned potentials proposed, and r²SCAN+rVV10, optB88-vdW and RPBE are single points on those structures. optB88-vdW is close kin to rev-vdW-DF2, so their agreement shows little, and RPBE has no dispersion, so it binds large fragments too weakly. A star marks what is adsorbed. Each fragment is alone in its cell on a clean face, where a film that grows is crowded and rough. Energies are electronic, with no zero-point energy unless they say so. The slab is Ti32Si32, with its lowest 36 atoms held, in a cell of 0.97 nm² by 25 Å, with a dipole correction. Its k-mesh is 2×2 shifted for structures and 3×3 shifted for energies, which are extrapolated from a Gaussian smearing of 0.2 eV. Each energy had a search for lower electronic states. rev-vdW-DF2's also tested for a magnet, and the other methods have spin only where it found one. Wavenumbers are with the slab held still, so by the reduced mass the stretch of a bond to one of its atoms is too low, by up to about half where that atom is much the lighter. Reactants and products are each at their lowest found, and apart, from runs that aren't among those timed here. Atoms count as bonded within 1.22 times the sum of their covalent radii plus 0.1 Å, and hollows of different stacking aren't told apart.", "search": "The learned potential PET-MAD began 32 scans, and refined the lowest. Another learned potential climbed from 32 copies of the lowest tops. DFT tried 3 of the lowest paths, and a lower one may exist. Moves between sites and conformers are taken to be faster than the step. One calculator jumped between all these structures, which is the likely cause of any warning on its trajectory's energy.", "known_errors": ["Against 15 barriers of small molecules on Ru, Rh, Ir and NiAl, derived from measurements (three are those of functionals that match molecular beams, one of them RPBE), the mean absolute error was 0.41 eV (46% of the mean size) in rev-vdW-DF2, 0.50 (55%) in r²SCAN+rVV10, 0.35 (39%) in optB88-vdW and 0.16 (18%) in RPBE. On average rev-vdW-DF2 put the 7 from the gas 0.56 eV (77%) too low, the 5 splittings on the surface 0.29 eV (31%) too low and the 3 recombinations 0.28 eV (22%) too high. In rev-vdW-DF2, 29 differences between them of over 0.2 eV (0.87 on average) were 58% off, and 86% had the right sign. So rev-vdW-DF2 missed our pass mark (0.2 eV and 25%, with differences under 50% off and 85% right in sign). RPBE met it. Trends between faces are barely tested. No measured case had a halogen, a precursor or a large ligand, or was on Mo or a silicide.", "In all 26 whole reactions that were checked against tabulated enthalpies (of metal halides, carbonyls and RuO₄), all four methods put the way from the gaseous precursor to the film too far uphill, by a mean 1.6 to 1.9 eV a molecule (47% to 57% of the mean size). Their spread doesn't show this error, and how it's shared among the steps is unknown.", "A random 162 steps were searched again on PET-MAD alone, about three times as hard and from another seed. In rev-vdW-DF2 its top was over 0.1 eV lower (about 14% of a typical barrier) in 24, and that much higher in 11. Only 10 of the lower ones were converged saddles that lead to the products, and those were at most 0.5 eV lower.", "As a test of the program alone, VASP made r²SCAN+rVV10 single points on the same structures for 1099 steps of smaller fragments without spin. Its barriers differed from our DFT code's by a mean 0.004 eV (0.6% of their mean size), and by at most 0.03."], "outcome": "The top is a saddle that was converged on DFT's forces, with a negative curvature along its mode. DFT relaxations from its two sides gave the structures before and after it. Those could stop at 0.05 eV/Å, so either may be a shelf and no true minimum. It's the highest point of a path of several stages, not all of which DFT followed.", "top_above_the_reactants_eV": {"rev-vdW-DF2": 1.17, "r²SCAN+rVV10": 1.23, "optB88-vdW": 1.08, "RPBE": 1.11, "range": "0.15 eV, 13% of their mean size (0.15 eV without RPBE)"}, "reaction_energy_eV": {"rev-vdW-DF2": 0.59, "r²SCAN+rVV10": 0.73, "optB88-vdW": 0.58, "RPBE": 0.48, "range": "0.25 eV, 42% of their mean size (0.15 eV without RPBE)", "signs": "agree"}, "rates": {"about": "By transition-state theory, at kT/h over the highest in free energy of the top and the two sides, with no tunnelling, diffusion or count of equivalent paths. Where two fragments meet, a constant is per site, and is to be multiplied by both coverages. The adsorbate's atoms vibrate harmonically on a rigid slab, with imaginary modes and those under 50 cm⁻¹ raised to that, which understates the entropy of what is loosely bound.", "°C": [200, 300, 400], "forward": {"rev-vdW-DF2_zero_point_change_to_the_top_eV": -0.06, "rev-vdW-DF2_prefactor_over_the_top_at_300_°C_per_s": "1.3e+13", "log10_rate_constant_per_s": {"rev-vdW-DF2": [1.2, 3.3, 4.8], "r²SCAN+rVV10": [0.5, 2.8, 4.4], "optB88-vdW": [2.2, 4.1, 5.5], "RPBE": [1.8, 3.9, 5.3], "range": [1.7, 1.3, 1.1], "range_without_RPBE": [1.7, 1.3, 1.1]}}, "backward": {"rev-vdW-DF2_zero_point_change_to_the_top_eV": -0.06, "rev-vdW-DF2_prefactor_over_the_top_at_300_°C_per_s": "6.2e+12", "log10_rate_constant_per_s": {"rev-vdW-DF2": [7.2, 8.2, 8.9], "r²SCAN+rVV10": [8.1, 8.9, 9.6], "optB88-vdW": [8.1, 8.9, 9.6], "RPBE": [6.7, 7.8, 8.6], "range": [1.4, 1.1, 1.0], "range_without_RPBE": [0.9, 0.7, 0.7]}}}, "in_rev-vdW-DF2": {"apart": {"TiCpCl2*": "Ti to 2 Si and 3 Ti; Cl to 1 Ti (×2)", "TiCl2*": "Ti to 2 Si and 3 Ti; Cl to 1 Ti (×2)", "(Cp)*": "C to 1 Ti (×5)"}, "along_the_path": {"before": {"eV_against_the_top_on_the_structures_mesh": -0.47, "parting_Ti1–C2_Å": 2.24, "bonded": "Ti to 2 Si and 3 Ti; C to 1 Ti; Cl to 1 Ti (×2)"}, "top": {"eV_against_the_top_on_the_structures_mesh": 0.0, "parting_Ti1–C2_Å": 2.38, "bonded": "Ti to 2 Si and 3 Ti; C to 1 Ti (×2); Cl to 1 Ti (×2)"}, "after": {"eV_against_the_top_on_the_structures_mesh": -0.63, "parting_Ti1–C2_Å": 3.95, "bonded": "Ti to 2 Si and 3 Ti; C to 1 Ti (×5); Cl to 1 Ti (×2)"}}, "at_the_top": {"bonds_to_the_slab_Å": {"Ti1–Si(s)": [2.45, 2.55], "Ti1–Ti(s)": [3.07, 3.23, 3.39], "C6–Ti(s)": [2.39], "C8–Ti(s)": [2.4], "Cl12–Ti(s)": [2.56], "Cl13–Ti(s)": [2.51]}, "own_bonds_Å": {"Ti1–C2": 2.38, "C2–C4": 1.44, "C4–C6": 1.41, "C6–C8": 1.44, "C2–C10": 1.44, "C8–C10": 1.4, "Ti1–Cl12": 2.36, "Ti1–Cl13": 2.37}, "bader_charge_e": -0.48, "bader_charges_e": {"Ti1": 1.38, "C2": -0.27, "C4": -0.1, "C6": -0.16, "C8": -0.16, "C10": -0.09, "Cl12": -0.69, "Cl13": -0.66}, "work_function_eV": {"clean": 4.59, "with_it": 4.11}, "d_band_centre_of_the_bonded_atoms_when_clean_eV": 1.02, "largest_move_of_a_slab_atom_Å": 0.64, "wavenumbers_cm-1": "35i 69 74 78 84 88 108 164 172 180 193 219 265 300 325 580 589 697 742 769 816 825 865 873 950 983 1039 1048 1095 1222 1305 1347 1395 1409 2936 3123 3130 3137 3146", "structure_Å": "Ti1 0.00 0.00 1.51; C2 -1.61 -1.24 2.74; H3 -1.03 -0.60 3.42; C4 -3.01 -1.01 2.49; H5 -3.50 -0.04 2.49; C6 -3.66 -2.25 2.35; H7 -4.73 -2.39 2.26; C8 -2.66 -3.29 2.47; H9 -2.85 -4.36 2.50; C10 -1.42 -2.67 2.69; H11 -0.47 -3.19 2.85; Cl12 0.00 2.24 2.26; Cl13 1.94 -1.15 2.24; Si(s) 0.69 0.58 -0.87; Ti(s) -1.89 0.56 -0.85; Ti(s) 0.08 2.92 -0.21; Ti(s) 2.34 -1.39 -0.23; Si(s) -0.29 -1.58 -0.33; Ti(s) -2.59 -2.45 0.22"}}, "run_times": ["a search for a fragment's poses with the learned potential PET-MAD (77 atoms): 984 s on 16 vCPUs (Intel Xeon).", "a search for a step's saddles with the learned potential PET-MAD (77 atoms): 2,180 s on 16 vCPUs (Intel Xeon).", "rev-vdW-DF2 search for a saddle and its ends in our DFT code, with the learned potential PET-MAD choosing the steps, 2 runs (77 atoms): 907 to 922 s each on 16 vCPUs (AMD EPYC, Intel Xeon).", "rev-vdW-DF2 relaxation of a slab in our DFT code (64 atoms): 52 s on 16 vCPUs (Intel Xeon).", "rev-vdW-DF2 single point on a slab in our DFT code, with a search for lower electronic states, 3 runs (64 to 77 atoms): 60 to 227 s each on 16 vCPUs (AMD EPYC, Intel Xeon).", "r²SCAN+rVV10 single point on a slab in our DFT code, with a search for lower electronic states, 2 runs (64 to 77 atoms): 227 to 346 s each on 16 vCPUs (Intel Xeon).", "optB88-vdW single point on a slab in our DFT code, with a search for lower electronic states, 2 runs (64 to 77 atoms): 28 to 72 s each on 16 vCPUs (AMD EPYC, Intel Xeon).", "RPBE single point on a slab in our DFT code, with a search for lower electronic states, 2 runs (64 to 77 atoms): 32 to 78 s each on 16 vCPUs (Intel Xeon).", "searches for saddles and their ends with a learned potential, and not DFT (77 atoms): 29 s on one shared H100.", "rev-vdW-DF2 force constants of an adsorbate by finite differences in our DFT code, 3 runs (77 atoms): 368 to 731 s each on 16 vCPUs (AMD EPYC, Intel Xeon)."]}